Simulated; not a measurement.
{"formula": "Sr2YAg5S6", "space_group": "C2/m", "property": "point defect", "of": {"defect": "Mg on Y's site"}, "method": {"name": "HSE06 supercell at one k-point, with the atoms held where r²SCAN left them after a search in PBEsol, and corrected for its size", "program": "VASP 6.6.1, with our DFT code for the band gap and the permittivities, and pydefect 0.10.1 for the correction"}, "notes": ["Charges from +1 to −1 were calculated, in a supercell of 70 atoms whose images lie 11.2 Å apart. There, at one mean-value k-point, away from Γ, VASP relaxed nine defect structures with PBEsol, and then, with r²SCAN, the best at each charge that the defect held. A relaxation stops, often at its first step in the second functional, once it is predicted to gain under 4 meV more in the first or 8 meV in the second, and that gain is counted. One that runs out of steps may have up to 50 meV left. The size correction (after Kumagai and Oba) uses a static permittivity of 13.9 to 15.1 by axis.", "Only the nearest neighbours are listed, so longer bonds may be left out.", "A shallow level's depth isn't the hybrid's own, since the model takes its mass and permittivity from the study in r²SCAN.", "The remaining notes are on the crystal's structure and ground state.", "r²SCAN puts Cu's and Ag's filled d levels too high, so such a compound's gap is typically 0.6 to 1.1 eV too narrow, and can close."], "caution": "Some of these results are doubtful; see the notes after them.", "values": {"host_band_gap_eV": 2.29, "stable_charges": [0, -1], "transition_levels": [{"charges": "0/-1", "above_valence_band_eV": 0.06, "below_conduction_band_eV": 2.23, "kind": "shallow acceptor"}]}, "structure": {"cell": {"a": 13.724, "b": 4.048, "c": 11.226, "beta": 96.6}, "sites": [["Ag", "2a", 0, 0, 0], ["Ag", "4i", 0.0122, 0, 0.2509], ["Ag", "4i", 0.3479, 0, 0.0415], ["Sr", "4i", 0.2568, 0, 0.6953], ["Y", "2d", 0, 0.5, 0.5], ["S", "4i", 0.1289, 0, 0.4504], ["S", "4i", 0.1579, 0, 0.1135], ["S", "4i", 0.3998, 0, 0.271]], "relaxed_in": "r²SCAN", "starting_structure": "a calculated one, made by putting other elements into a structure from the Materials Project or the Crystallography Open Database and relaxing it with the learned potential PET-OMat"}, "ground_state": {"method": "r²SCAN", "program": "our DFT code", "energy_above_hull_meV_per_atom": 0, "magnetic_order": "none"}, "notes_on_the_results": {"notes": ["VASP then ran HSE06 on two of the defect's structures and on the perfect cell, with the atoms held. Those are the states that were stable in r²SCAN or might become so, and the hybrid hasn't tested any other charge. The valence-band top is the perfect cell's highest level, moved by r²SCAN's step from its k-point to the true top, and the gap of 2.3 eV is HSE06's by our DFT code.", "As the Fermi level rises through the gap, the defect's charge goes from 0 to −1. (0/−1) is shallow: no deeper state of its hole was found, and a hydrogen-like model with a calculated band mass of 0.91 free-electron masses binds it by roughly 0.059 eV. No positive state was found to be stable in the gap.", "Counting from the valence-band top, the study from r²SCAN's energies, in the same gap, has (0/−1) shallow, about 0.059 eV from the valence-band top by a hydrogen-like model.", "At a charge of −1, it has 6 S at 2.68 to 2.74 Å, where Y had 6 S at 2.78 Å.", "In HSE06 some of the charge is in a band at a charge of 0, so that state is left out.", "These further numbers aren't settled. A state at a charge of 0 isn't counted, since some of the charge is in a band. If it is counted, then by HSE06's own states, at 0 and −1, (0/−1) lies 0.11 eV above the valence-band top. The energy of so spread a hole depends on the cell. At its one k-point, the perfect crystal's highest filled level lies 0.10 eV below the valence-band top, and the hole gains up to 0.08 eV by exchange with itself."], "on_the_method": {"known_error": "Only two deep acceptors' levels were checked, which were 0.06 and 0.13 eV deeper than measured."}}, "run_times": {"this_property": ["Our DFT code, r²SCAN single point (14 atoms, 36 k-points): 16 s on 4 vCPUs (Intel Xeon Platinum 8488C).", "Our DFT code, HSE06 single point with band energies (14 atoms, 36 k-points, bands at 2 k-points): 69 s on 16 vCPUs (AMD EPYC).", "Our DFT code, r²SCAN single point with band energies (14 atoms, 96 k-points, bands at 4 k-points): 42 s on 4 vCPUs (Intel Xeon).", "Our DFT code, r²SCAN DFPT Γ-point phonons, permittivity and Born charges with their ground state (14 atoms, 60 k-points, further k-points of its own for the field's response): 82 s on 16 vCPUs (AMD EPYC).", "pydefect, finite-size charge corrections, 13 runs: 2 to 4 s each on 4 vCPUs (AMD EPYC), summing to 33 s.", "Its runs, timed or not, include those on the perfect crystal, and the semilocal search for the defect's structures."]}}